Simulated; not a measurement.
{"series": "Exchange of hydroxide, oxide or water for H₄SiO₄, to give Ti(IV) with 2 × silicate, at a net charge of q", "what_changes": "the net charge q, by protons", "about": "These values are gathered from the members' own records, and the series may have further members that aren't given here. A pair of members is compared in the methods that have both. The methods disagree on it if two put it in opposite orders, each by more than any stated margin, and it's otherwise too close to tell if one is within that margin. Signs are counted likewise. A percentage is null where the mean size is within the margin. Agreement between methods doesn't show that they're right.", "quantities": [{"quantity": "log₁₀ K of exchange, with 12 outer waters", "methods_and_checks": ["Single points in def2-TZVPD and SMD water, with any CCSD(T) in a local approximation (DLPNO) and near its basis limit, on B3LYP-D4's structures and vibrations of the lowest forms that a learned potential proposed, at 25 °C. Any CCSD(T) has ωB97M-V's outer waters. All methods share their arrangements, which scatter by about 6 kJ/mol a solute, so small differences between members may be chance. We found too few measured constants of this sort to check it. As a rough guide, this is the check of our binding constants. Against 553 binding constants that were measured, or follow from measured constants, ωB97M-V's values with 12 outer waters were 2.5 powers of ten off on average (50% of their mean size), with a mean error of +1.8.", {"for": ["q = −2"], "about": "The local approximation can err more for a metal's oxo ions than for other species. On seven such reactions it was within 0.04 eV of canonical CCSD(T) for four, and off by 1.0, 2.2 and 2.3 powers of ten for the rest, the last being for HMnO₄'s pKa with no outer waters, which it puts at −2.0 against the canonical −4.3 (about 50% off)."}], "members": [{"member": "q = +2", "note": "[Ti(H₃SiO₄)(OH)(H₂O)₄]²⁺ + H₄SiO₄ ⇌ [Ti(H₃SiO₄)₂(H₂O)₄]²⁺ + H₂O.", "ωB97M-V": -2.0, "PBE0-D3(BJ)": -2.2, "r²SCAN-D4": -3.3}, {"member": "q = 0", "note": "[Ti(H₃SiO₄)(OH)₃(H₂O)₂] + H₄SiO₄ ⇌ [TiO(H₃SiO₄)₂(H₂O)₂] + 2 H₂O.", "ωB97M-V": 5.3, "PBE0-D3(BJ)": 6.8, "r²SCAN-D4": 4.3}, {"member": "q = −2", "note": "[Ti(H₃SiO₄)(OH)₅]²⁻ + H₄SiO₄ ⇌ [TiO(H₃SiO₄)₂(OH)₂]²⁻ + 2 H₂O.", "ωB97M-V": 1.1, "PBE0-D3(BJ)": 1.8, "r²SCAN-D4": -1.1}]}, {"quantity": "log₁₀ K of exchange, with no outer waters", "methods_and_checks": ["Single points in def2-TZVPD and SMD water, with any CCSD(T) in a local approximation (DLPNO) and near its basis limit, on B3LYP-D4's structures and vibrations of the lowest forms that a learned potential proposed, at 25 °C. Each species' form was chosen by ωB97M-V, allowing for outer waters, and so needn't be its lowest without them, or in another method. We found too few measured constants of this sort to check it. As a rough guide, this is the check of our binding constants. Against 553 binding constants that were measured, or follow from measured constants, ωB97M-V's values with no outer waters were 9.3 powers of ten off on average (185% of their mean size), with a mean error of +9.3.", {"for": ["q = −2"], "about": "The local approximation can err more for a metal's oxo ions than for other species. On seven such reactions it was within 0.04 eV of canonical CCSD(T) for four, and off by 1.0, 2.2 and 2.3 powers of ten for the rest, the last being for HMnO₄'s pKa with no outer waters, which it puts at −2.0 against the canonical −4.3 (about 50% off)."}], "members": [{"member": "q = +2", "note": "[Ti(H₃SiO₄)(OH)(H₂O)₄]²⁺ + H₄SiO₄ ⇌ [Ti(H₃SiO₄)₂(H₂O)₄]²⁺ + H₂O.", "ωB97M-V": -0.4, "PBE0-D3(BJ)": 0.4, "r²SCAN-D4": 0.0, "LC-ωPBE-D3(BJ)": 0.2}, {"member": "q = 0", "note": "[Ti(H₃SiO₄)(OH)₃(H₂O)₂] + H₄SiO₄ ⇌ [TiO(H₃SiO₄)₂(H₂O)₃] + H₂O.", "ωB97M-V": 0.6, "PBE0-D3(BJ)": 0.4, "r²SCAN-D4": -0.8, "LC-ωPBE-D3(BJ)": 1.9}, {"member": "q = −2", "note": "[Ti(H₃SiO₄)(OH)₅]²⁻ + H₄SiO₄ ⇌ [TiO(H₃SiO₄)₂(OH)₂]²⁻ + 2 H₂O.", "ωB97M-V": 8.6, "PBE0-D3(BJ)": 9.5, "r²SCAN-D4": 7.8, "LC-ωPBE-D3(BJ)": 10.6}]}, {"quantity": "the product's shortest bond from the centre to that ligand, in Å", "methods_and_checks": ["B3LYP-D4 in C-PCM water, with no outer waters. Each species' form was chosen by ωB97M-V, allowing for outer waters, and so needn't be its lowest without them, or in another method."], "members": [{"member": "q = +2", "note": "In [Ti(H₃SiO₄)₂(H₂O)₄]²⁺.", "B3LYP-D4": 1.785}, {"member": "q = 0", "note": "In [TiO(H₃SiO₄)₂(H₂O)₃].", "B3LYP-D4": 1.905}, {"member": "q = −2", "note": "In [TiO(H₃SiO₄)₂(OH)₂]²⁻.", "B3LYP-D4": 2.01}]}]}